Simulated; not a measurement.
{"material": "amorphous SiO₂/largely crystalline HfO₂ with an oxide layer of Te, at 10.9×10¹⁴ cations/cm²", "family": "thinner and thicker dipole layers between amorphous silica and largely crystalline hafnia", "design": {"dopant": "Te", "codopant": null, "share": 50, "cations": 12}, "added_cations_1e14_per_cm2": {"Te": 10.88}, "method": "Learned potentials made this structure. NEP89 quenched the two films, and PET-MAD relaxed them, and then, with every mass set to 25 u, melted the middle of the stack at 5000 K, held it at 3200 K for 4.5 ps, cooled it to 1400 K in 9 ps and then to 100 K, and relaxed it. r²SCAN at 500 eV (PAW, Γ point, dipole correction) then relaxed it for up to 12 steps, towards 0.12 eV/Å. Atoms tagged 0 stayed where the potentials put them, and those tagged 2 moved as one body. The undoped stacks' and crystalline oxides' values were calculated beforehand in the DFT code, with the same PAW files. A threshold shift is the vacuum step of a blank, which is the same stack with a layer of HfO₂, less this stack's. The blank's layer has as many cations as this one. What HSE06 adds to the blank is taken from a blank with eight. No cell was tested for whether bonds still join the silica to the hafnia.", "check_against_measurements": "At this dose the method failed its check. With La, Al and Y, mean shifts from the blank were 0.37 V off, where predicting no shift gives 0.29, though the three came out in the measured order. From the stack with no layer, which wasn't the check's zero, they were 0.20 V off. The measured values were interpolated or scaled from other doses, and the other elements and quantities are unchecked at this one. No measured shift was compared for Te.", "limits": "There is no silicon channel, gate metal or fixed charge, and the layer was put at the interface by hand. The potentials have no explicit long-range electrostatics. PET-MAD's energies favour large dipoles more than r²SCAN's do, so it probably exaggerates differences between layers. The slab's free faces can set its gap. The melt's height is fixed by an assumed volume for each oxide, which the added thickness mostly repeats.", "note": "This is one small glass. Its step scatters from glass to glass by 0.6 to 1.2 V, depending on the layer, so only the mean of many is a prediction. A state's shares are as the DFT code divides it among the atoms, and another division would give other shares.", "zero_of_the_shifts": "The blank only adds HfO₂ to HfO₂, which should shift nothing, yet its vacuum step lies 0.41 ± 0.05 V from that of the stack with no layer, for an unknown cause. So the zero of these shifts is unsure by about that much, and those from the blank were mostly more negative than the measured ones.", "threshold_shift_of_all_cells_V": {"mean": -0.941, "standard_error": 0.08, "cells": 128, "mean_from_the_stack_with_no_layer": -0.531}, "r2SCAN": {"vacuum_step_hafnia_less_silica_eV": 0.373, "slab_gap_eV": 2.705, "highest_filled_state_shares": {"Si": 0.0, "O": 0.93, "Hf": 0.06, "Te": 0.01}, "lowest_empty_state_shares": {"Si": 0.03, "O": 0.45, "Hf": 0.0, "Te": 0.51}, "threshold_shift_V": -2.17, "largest_force_left_eV_per_angstrom": 0.638, "dopants": {"Te": {"effective_coordination_number": 3.55, "oxygen_bond_angstrom": 1.953, "share_of_its_oxygens_on_Si": 0.33, "share_of_its_oxygens_on_Hf": 0.2}}, "Si_O_Si_bridges": 43, "oxygens_on_one_Si": 10, "O_O_bonds": 0}, "structure_from_the_learned_potentials": {"cell_angstrom": [10.5, 10.5, 32.0], "elements": "Si O Si O O O O Si Si Si O Si Si O O O O O Si O O O Si Si O O Si O O Si Si O Si O O O O O Si O O Si O O O O O Si Si O O O O Si Si O O O O O O Si Si O O O O Si O Si O O O Hf Hf O Hf Hf O Hf Hf O O O O O O O O O Hf Hf Hf O O O O O O O Hf Hf Hf Hf O O O O Hf O O O Hf O O Hf O O O O O Hf O O O O O Hf O O O O Hf O Hf Hf Hf Hf O O O O O Hf O O O Te O O O Te Te O O O O Te Te O Te O O O O O O Te Te O Te O O Te O O Te O Te O", "tags": "111110010000110110011101010101100001001110000101001011000001110010111011222111211211211111222111121211121212111112122212112122121112111112111221111111111111111111111111111111111111", "positions_angstrom": [[6.393, 6.907, 9.656], [2.409, 9.264, 13.486], [1.718, 4.366, 10.575], [9.048, 5.102, 10.46], [7.196, 0.464, 9.794], [4.228, 0.771, 6.02], [3.615, 0.023, 8.374], [10.128, 6.271, 10.084], [8.544, 1.323, 6.136], [1.654, 8.799, 6.64], [7.317, 7.693, 6.117], [6.32, 3.353, 6.172], [10.172, 6.205, 14.097], [7.24, 3.061, 10.138], [10.498, 6.438, 8.561], [9.391, 7.661, 10.428], [9.116, 6.251, 12.82], [3.289, 8.769, 6.471], [4.272, 9.977, 6.99], [6.524, 8.497, 9.798], [9.411, 0.525, 16.295], [5.491, 3.675, 15.186], [1.027, 1.058, 5.851], [5.874, 2.961, 9.2], [3.034, 5.487, 8.037], [4.847, 1.961, 9.957], [7.544, 6.204, 6.76], [9.525, 7.201, 15.178], [8.376, 9.32, 8.0], [4.77, 1.286, 11.429], [8.155, 5.533, 11.746], [3.107, 3.1, 7.146], [0.102, 6.146, 6.981], [7.594, 2.522, 5.587], [7.888, 10.376, 5.72], [7.97, 9.45, 11.761], [9.104, 5.886, 6.453], [1.35, 9.315, 8.182], [1.79, 1.526, 11.554], [9.669, 10.334, 10.009], [1.126, 6.904, 13.802], [2.081, 4.222, 7.681], [1.308, 1.248, 7.457], [0.946, 4.78, 6.674], [2.177, 1.953, 5.073], [1.42, 3.115, 11.53], [8.712, 1.345, 7.78], [6.714, 9.731, 10.766], [7.343, 9.203, 6.72], [6.665, 4.953, 6.179], [6.874, 6.295, 11.106], [1.139, 9.95, 5.593], [3.326, 1.363, 12.067], [4.035, 5.421, 9.315], [8.544, 0.18, 8.904], [5.803, 9.532, 7.112], [6.145, 2.661, 7.65], [0.892, 7.412, 6.332], [7.179, 6.339, 8.338], [0.791, 0.98, 12.7], [1.371, 3.81, 9.084], [9.47, 9.122, 11.12], [2.012, 0.276, 8.568], [4.918, 3.121, 5.335], [3.264, 4.849, 10.622], [10.025, 1.533, 5.491], [1.749, 0.84, 10.07], [8.049, 7.47, 15.817], [5.291, 4.442, 9.145], [3.613, 2.255, 5.846], [4.767, 6.824, 9.552], [0.933, 5.758, 10.919], [2.05, 9.751, 25.078], [9.056, 8.079, 26.208], [0.317, 5.643, 24.6], [9.12, 4.59, 21.151], [9.057, 2.754, 23.98], [2.043, 2.902, 20.259], [9.065, 4.653, 25.106], [3.7, 5.684, 20.718], [5.536, 8.153, 22.608], [7.306, 6.834, 26.336], [7.305, 6.396, 22.646], [7.3, 1.173, 23.775], [5.554, 1.687, 25.782], [0.271, 6.409, 22.633], [7.316, 9.04, 22.866], [9.022, 7.096, 20.672], [2.038, 7.066, 20.709], [0.363, 1.526, 20.088], [3.797, 0.352, 25.615], [7.298, 0.351, 25.627], [5.553, 8.088, 26.202], [3.773, 9.046, 22.899], [3.818, 3.726, 23.598], [5.461, 7.247, 20.814], [0.288, 9.002, 22.851], [3.808, 9.274, 26.918], [6.864, 6.526, 18.843], [9.056, 1.683, 25.798], [0.288, 0.431, 21.839], [5.543, 2.882, 20.012], [3.789, 0.477, 21.814], [3.817, 5.646, 24.598], [3.806, 6.409, 22.666], [2.055, 1.687, 25.78], [3.637, 4.038, 19.476], [2.045, 7.18, 24.402], [7.355, 5.604, 20.696], [3.842, 1.172, 23.773], [9.052, 1.968, 21.994], [5.569, 2.022, 21.963], [2.064, 2.784, 24.012], [5.567, 4.66, 25.095], [2.054, 1.975, 22.08], [0.296, 0.349, 25.625], [5.547, 7.18, 24.396], [3.806, 6.832, 26.339], [5.795, 2.168, 12.39], [0.302, 9.269, 26.927], [4.073, 6.956, 18.815], [7.319, 0.487, 21.791], [7.296, 9.272, 26.927], [2.028, 4.608, 21.36], [2.066, 4.657, 25.097], [0.307, 6.828, 26.345], [7.318, 3.732, 23.572], [7.321, 5.644, 24.598], [0.307, 3.712, 23.618], [7.315, 1.493, 20.017], [3.737, 1.582, 20.076], [5.555, 9.752, 25.066], [9.078, 2.834, 20.052], [5.54, 9.968, 21.341], [0.313, 5.723, 20.623], [9.043, 8.025, 22.466], [5.568, 2.759, 23.96], [2.052, 8.083, 26.207], [9.28, 2.584, 17.933], [0.216, 6.684, 18.618], [0.277, 1.153, 23.783], [9.059, 7.176, 24.4], [9.05, 9.747, 25.081], [2.035, 8.046, 22.466], [6.708, 10.271, 16.992], [4.441, 5.645, 16.463], [10.431, 4.745, 14.671], [5.425, 5.546, 14.767], [7.345, 3.922, 19.548], [7.578, 4.22, 12.575], [4.517, 1.148, 15.718], [3.461, 7.259, 16.875], [7.597, 2.46, 11.924], [4.973, 8.371, 16.998], [7.147, 6.118, 15.842], [1.592, 0.467, 15.41], [5.507, 4.666, 21.087], [2.925, 7.204, 13.247], [4.252, 2.792, 16.514], [7.323, 8.588, 14.901], [9.92, 8.367, 18.506], [3.878, 7.708, 14.845], [5.482, 2.672, 17.889], [8.656, 3.109, 15.478], [3.571, 5.406, 13.783], [0.895, 2.81, 16.328], [5.366, 10.265, 11.474], [6.014, 10.061, 15.272], [5.771, 8.021, 19.0], [7.255, 0.981, 14.729], [9.969, 4.036, 16.541], [8.442, 8.023, 17.313], [2.049, 9.945, 21.345], [7.821, 1.682, 16.61], [9.052, 9.93, 21.312], [0.653, 9.171, 17.266], [0.682, 0.837, 17.015], [0.427, 4.005, 19.469], [0.706, 9.918, 13.865], [0.166, 9.022, 12.124]]}, "structure_after_r2SCAN": {"cell_angstrom": [10.5, 10.5, 32.0], "elements": "Si O Si O O O O Si Si Si O Si Si O O O O O Si O O O Si Si O O Si O O Si Si O Si O O O O O Si O O Si O O O O O Si Si O O O O Si Si O O O O O O Si Si O O O O Si O Si O O O Hf Hf O Hf Hf O Hf Hf O O O O O O O O O Hf Hf Hf O O O O O O O Hf Hf Hf Hf O O O O Hf O O O Hf O O Hf O O O O O Hf O O O O O Hf O O O O Hf O Hf Hf Hf Hf O O O O O Hf O O O Te O O O Te Te O O O O Te Te O Te O O O O O O Te Te O Te O O Te O O Te O Te O", "tags": "111110010000110110011101010101100001001110000101001011000001110010111011222111211211211111222111121211121212111112122212112122121112111112111221111111111111111111111111111111111111", "positions_angstrom": [[6.367, 6.893, 9.641], [1.939, 9.59, 14.098], [1.765, 4.423, 10.549], [9.046, 5.174, 10.487], [7.142, 0.44, 9.684], [4.228, 0.771, 6.02], [3.615, 0.023, 8.374], [10.143, 6.318, 10.105], [8.544, 1.323, 6.136], [1.654, 8.799, 6.64], [7.317, 7.693, 6.117], [6.32, 3.353, 6.172], [10.057, 6.704, 13.961], [7.14, 3.015, 10.296], [10.498, 6.438, 8.561], [9.577, 7.762, 10.508], [8.926, 6.34, 12.821], [3.289, 8.769, 6.471], [4.272, 9.977, 6.99], [6.508, 8.477, 9.771], [9.099, 1.505, 16.678], [5.323, 4.551, 14.971], [1.027, 1.058, 5.851], [5.912, 2.968, 9.244], [3.034, 5.487, 8.037], [4.742, 2.006, 9.892], [7.544, 6.204, 6.76], [9.371, 7.925, 14.797], [8.376, 9.32, 8.0], [4.684, 1.317, 11.356], [8.073, 5.478, 11.752], [3.107, 3.1, 7.146], [0.102, 6.146, 6.981], [7.594, 2.522, 5.587], [7.888, 10.376, 5.72], [7.888, 9.468, 11.708], [9.104, 5.886, 6.453], [1.35, 9.315, 8.182], [1.737, 1.591, 11.509], [9.654, 10.378, 10.023], [0.949, 7.191, 13.292], [2.081, 4.222, 7.681], [1.308, 1.248, 7.457], [0.946, 4.78, 6.674], [2.177, 1.953, 5.073], [1.508, 3.192, 11.516], [8.712, 1.345, 7.78], [6.66, 9.754, 10.687], [7.343, 9.203, 6.72], [6.665, 4.953, 6.179], [6.814, 6.252, 11.074], [1.139, 9.95, 5.593], [3.233, 1.232, 12.015], [4.068, 5.418, 9.283], [8.544, 0.18, 8.904], [5.803, 9.532, 7.112], [6.145, 2.661, 7.65], [0.892, 7.412, 6.332], [7.179, 6.339, 8.338], [0.635, 1.224, 12.627], [1.384, 3.816, 9.08], [9.432, 9.22, 11.182], [2.012, 0.276, 8.568], [4.918, 3.121, 5.335], [3.311, 4.876, 10.598], [10.025, 1.533, 5.491], [1.683, 0.866, 10.039], [7.883, 8.256, 15.433], [5.323, 4.46, 9.082], [3.613, 2.255, 5.846], [4.749, 6.847, 9.486], [0.969, 5.796, 10.875], [1.367, 11.184, 24.834], [8.373, 9.513, 25.965], [-0.366, 7.076, 24.356], [8.447, 5.978, 20.985], [8.379, 4.198, 23.766], [1.39, 4.199, 19.941], [8.383, 6.087, 24.862], [3.023, 7.055, 20.46], [4.848, 9.571, 22.358], [6.624, 8.268, 26.093], [6.593, 7.857, 22.334], [6.599, 2.623, 23.536], [4.871, 3.121, 25.539], [-0.377, 7.823, 22.398], [6.643, 10.452, 22.636], [8.467, 8.493, 20.409], [1.394, 8.442, 20.454], [-0.302, 2.819, 19.821], [3.114, 1.785, 25.372], [6.615, 1.785, 25.383], [4.871, 9.521, 25.958], [3.106, 10.481, 22.694], [3.134, 5.168, 23.348], [4.454, 8.789, 20.499], [-0.364, 10.412, 22.621], [3.126, 10.707, 26.675], [6.326, 8.279, 18.784], [8.374, 3.117, 25.555], [-0.356, 1.809, 21.619], [4.88, 4.293, 19.772], [3.119, 1.884, 21.588], [3.134, 7.08, 24.355], [3.113, 7.811, 22.412], [1.373, 3.121, 25.537], [3.026, 5.373, 19.218], [1.362, 8.614, 24.158], [6.75, 7.013, 20.458], [3.158, 2.62, 23.53], [8.398, 3.345, 21.795], [4.861, 3.475, 21.701], [1.383, 4.21, 23.769], [4.884, 6.094, 24.852], [1.386, 3.368, 21.798], [-0.387, 1.783, 25.382], [4.864, 8.613, 24.152], [3.123, 8.266, 26.096], [5.573, 2.237, 12.37], [-0.381, 10.703, 26.683], [3.514, 8.166, 18.329], [6.654, 1.878, 21.596], [6.613, 10.706, 26.683], [1.376, 5.935, 21.05], [1.383, 6.091, 24.853], [-0.376, 8.262, 26.102], [6.638, 5.182, 23.321], [6.639, 7.077, 24.354], [-0.374, 5.151, 23.365], [6.661, 2.886, 19.828], [3.069, 2.902, 19.79], [4.873, 11.186, 24.823], [8.377, 4.19, 19.921], [4.884, 11.384, 21.113], [-0.308, 7.023, 20.462], [8.392, 9.459, 22.222], [4.88, 4.2, 23.73], [1.37, 9.516, 25.963], [8.476, 3.805, 17.84], [-0.349, 7.797, 18.48], [-0.372, 2.593, 23.542], [8.376, 8.61, 24.157], [8.367, 11.18, 24.837], [1.393, 9.444, 22.216], [6.649, 11.172, 16.61], [4.341, 6.632, 16.139], [10.558, 5.5, 14.913], [5.304, 6.402, 14.433], [6.695, 5.338, 19.319], [7.523, 4.222, 12.656], [4.444, 2.037, 15.513], [3.267, 8.221, 16.335], [7.461, 2.386, 12.268], [4.63, 9.488, 16.536], [6.982, 6.909, 15.485], [1.08, 1.415, 15.283], [4.871, 6.154, 20.787], [2.678, 7.88, 12.967], [3.98, 3.702, 16.145], [7.147, 9.396, 14.542], [9.31, 9.416, 18.288], [4.008, 8.384, 14.326], [4.995, 3.777, 17.671], [8.704, 3.929, 15.374], [3.387, 6.167, 13.467], [0.62, 3.73, 16.927], [5.319, 10.305, 11.388], [5.897, 10.911, 14.959], [4.935, 9.501, 18.763], [7.296, 1.783, 14.218], [9.762, 5.004, 16.658], [8.186, 8.803, 16.913], [1.398, 11.323, 21.097], [7.592, 2.766, 16.453], [8.385, 11.32, 21.086], [0.264, 10.07, 17.11], [0.496, 1.595, 17.07], [-0.316, 5.283, 19.251], [0.286, 10.463, 14.016], [-0.03, 9.332, 12.354]]}, "run_times": ["melt and quench of 2 cells with the learned potential PET-MAD, 64 runs (180 atoms): 2,871 to 10,060 s each on 4 vCPUs (AMD EPYC, Intel Xeon).", "r²SCAN relaxation, 128 runs (180 atoms): 181 to 1,734 s each on 16 vCPUs (AMD EPYC, Intel Xeon).", "HSE06 single point, 4 runs (180 atoms): 1,315 to 2,470 s each on 16 vCPUs (Intel Xeon)."]}